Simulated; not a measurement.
{"formula": "Ca6Ag16N", "space_group": "Im-3m", "property": "surface energy and work function", "of": {"face": "(1 1 0)", "terminations": ["Ca2Ag4N, with 2 Ca at 1.77 Å beneath it as cut", "2 Ca, with Ag at 0.36 Å beneath it as cut"]}, "method": {"name": "r²SCAN on a slab", "program": "dft", "known_error": "In our r²SCAN tests, work functions were 0.2 eV too low on average and up to 0.7 (37 faces of 16 crystals), and five elements' mean surface energies within 21% of measurement; compounds' are untested."}, "notes": ["The surface stress is rough: in our test on one face of a metal, it went from 0.8 to 1.9 N/m with the mesh and the thickness.", "The cut breaks 20.7 Ca–Ag (3.20 to 3.51 Å), 14.8 Ag–Ag (2.79 to 3.00 Å) and 3.0 Ca–N (2.50 Å) bonds per nm², for the two new faces together.", "The slab's two sides differ, so its energy and stress are their means, and any pair of numbers is in the order of the terminations.", "The slab is bare and stoichiometric. A learned potential (PET-OMat) chose its cut and starting positions, from which r²SCAN relaxed it, with its middle held. A reconstruction may have been missed, and no other thickness was tried."], "structure": {"cell": {"a": 9.782}, "sites": [["Ca", "12e", 0.2553, 0, 0], ["Ag", "8c", 0.25, 0.25, 0.25], ["Ag", "24h", 0, 0.3467, 0.3467], ["N", "2a", 0, 0, 0]], "relaxed_in": "r²SCAN", "starting_structure": "a measured one from the Crystallography Open Database", "slab": {"atoms": 46, "thickness_A": 13.8, "surface_cell": {"a": 8.47, "b": 8.47, "gamma": 109.5}}}, "values": {"mean_surface_energy_J_per_m2": 0.85, "work_function_eV": [3.21, 3.17], "mean_tensile_surface_stress_averaged_over_directions_N_per_m": 0.6, "outer_atoms_move_out_from_slab_middle_A": [{"Ca": 0.09, "N": -0.53, "Ag": {"least": -0.06, "greatest": 0.05}}, {"Ca": -0.14}]}, "ground_state": {"method": "r²SCAN", "program": "dft", "energy_above_hull_meV_per_atom": 0, "magnetic_order": "none"}, "notes_on_the_results": {"notes": ["Another cut of this face gives 0.9 J/m², as the mean of its two sides.", "Another cut of this face gives 0.89 J/m²."]}, "run_times": {"this_property": ["The learned potential PET-OMat, first guess at the structure, which DFT may not use (23 atoms): 10 s on 4 vCPUs (AMD EPYC).", "The learned potential PET-OMat, screening and relaxations of candidate slabs, 4 runs: from 37 s (at most 112 atoms, 1 face) to 2.3 min (at most 112 atoms, 6 faces) on 16 vCPUs, summing to 4.6 min.", "r²SCAN relaxation in a fixed cell, 9 runs (cell with vacuum, 4 steps): from 54 s (46 atoms, 25 k-points) to 4.1 min (69 atoms, 15 k-points) on 16 vCPUs (AMD EPYC), summing to 18 min.", "r²SCAN single point, 12 runs: from 60 s (23 atoms, 504 k-points) to 4.2 min (69 atoms, 28 k-points, cell with vacuum) on 16 vCPUs (AMD EPYC), summing to 29 min.", "Together these used 14 vCPU-hours.", "These runs were for 9 cuts of its faces together."]}}